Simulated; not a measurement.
{"formula": "Ba5Sb2OSe", "space_group": "P4/mmm", "property": "surface energy and band edges", "of": {"face": "(1 1 0)", "termination": "half a plane of Ba, with Ba3Sb2OSe at 1.82 Å beneath it as cut"}, "method": {"name": "r²SCAN+rVV10 on a slab", "program": "dft"}, "notes": ["The cut leaves half of one plane on each side, and a face that ends in a whole plane can have very different values.", "The cut breaks 8.8 Ba–Sb (3.65 to 3.68 Å), 2.2 Ba–O (2.58 Å) and 2.2 Ba–Se (3.64 Å) bonds per nm², for the two new faces together.", "The slab is bare and stoichiometric. A learned potential (PET-OMat) chose its cut and starting positions, from which r²SCAN+rVV10 relaxed it, with its middle held.", "The values leave out spin–orbit coupling.", "The remaining notes are on the crystal's structure and ground state.", "Without spin–orbit coupling, a narrow gap in r²SCAN+rVV10 of a compound of Sb, Te, Hg or Tl can be too wide as well as too narrow.", "With spin–orbit coupling a gap in r²SCAN+rVV10 is usually too narrow, so it needn't be nearer the real one than the gap without."], "caution": "Some of these results are doubtful; see the notes after them.", "structure": {"cell": {"a": 5.152, "c": 12.444}, "sites": [["Ba", "1a", 0, 0, 0], ["Ba", "2e", 0, 0.5, 0.5], ["Ba", "2h", 0.5, 0.5, 0.2518], ["Sb", "2g", 0, 0, 0.2925], ["O", "1d", 0.5, 0.5, 0.5], ["Se", "1c", 0.5, 0.5, 0]], "relaxed_in": "r²SCAN+rVV10", "starting_structure": "a calculated one from the Alexandria database", "slab": {"atoms": 45, "thickness_A": 18.2, "surface_cell": {"a": 7.29, "b": 12.44, "gamma": 90.0}}}, "values": {"surface_energy_J_per_m2": null, "ionisation_energy_eV": null, "electron_affinity_eV": null}, "ground_state": {"method": "r²SCAN+rVV10", "program": "dft", "energy_above_hull_meV_per_atom": 51, "magnetic_order": "none"}, "notes_on_the_results": {"notes": ["More than 3.5 Å below the face, neighbouring atoms move 0.5 Å against each other as the slab relaxes, so it may no longer be a piece of this crystal. So its figures are unreliable, and none is given as a value."], "on_the_method": {"known_error": "None applies, since it gives no value."}}, "run_times": {"this_property": ["The learned potential PET-OMat, first guess at the structure, which DFT may not use (9 atoms): 8 s on 4 vCPUs (AMD EPYC).", "The learned potential PET-OMat, screening and relaxations of candidate slabs, 4 runs (at most 128 atoms): from 33 s (1 face) to 3.7 min (12 faces) on 16 vCPUs (AMD EPYC), summing to 6.1 min.", "r²SCAN+rVV10 single point, 8 runs: from 10 s (9 atoms, 108 k-points) to 53 s (18 atoms, 36 k-points, cell with vacuum) on 4 vCPUs (Intel Xeon), summing to 3.1 min.", "r²SCAN+rVV10 single point, 17 runs: from 11 s (9 atoms, 715 k-points) to 8.9 min (90 atoms, 33 k-points, cell with vacuum) on 16 vCPUs, summing to 43 min.", "r²SCAN+rVV10 relaxation in a fixed cell (9 atoms, 25 k-points, cell with vacuum, 4 steps): 20 s on 4 vCPUs (Intel Xeon).", "r²SCAN+rVV10 relaxation in a fixed cell, 8 runs (cell with vacuum): from 13 s (18 atoms, 25 k-points, 6 steps) to 9.2 min (90 atoms, 14 k-points, 7 steps) on 16 vCPUs, summing to 26 min.", "r²SCAN+rVV10 single point with band energies, 4 runs (cell with vacuum): from 46 s (18 atoms, 36 k-points, bands at 17 k-points) to 18 min (90 atoms, 33 k-points, bands at 13 k-points) on 16 vCPUs (Intel Xeon), summing to 39 min.", "r²SCAN+rVV10 single point with band energies (9 atoms, 64 k-points, bands at 1 k-point): 9 s on 4 vCPUs (Intel Xeon).", "HSE06 single point with band energies (9 atoms, 64 k-points, bands at 1 k-point): 26 s on 16 vCPUs (AMD EPYC).", "HSE06 single point (9 atoms, 16 k-points, cell with vacuum): 17 s on 16 vCPUs (Intel Xeon).", "Together these used 31 vCPU-hours.", "These runs were for 6 cuts of its faces together."]}}